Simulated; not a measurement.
{"formula": "MnFeSi4", "space_group": "P4/mmm", "property": "magnetic moments under pressure", "method": {"name": "r²SCAN, from cells of slightly less and more volume with the shape and atoms relaxed, at 0 K", "program": "dft", "known_error": "In our tests of r²SCAN on three strongly magnetic metals, the net moment's fall with pressure was within 12% of the measured one in two of them, but three times too small in YFe₂, and in 29 crystals whose d ln m/d ln V was 1 or more, another meta-GGA found no magnetic order in half, and typically differed by a factor of two in the rest."}, "notes": ["The remaining notes are on the crystal's structure and ground state.", "r²SCAN puts the magnetic metals Cr, Fe and Co too low in energy beside many of their compounds, so one that has been made can seem unstable, most of all where that element is among its competing phases.", "r²SCAN can give a metal moments that are too large, or that the real one lacks, and can choose the wrong order."], "caution": "The crystal's structure or ground state is in some doubt; see the notes after the results.", "structure": {"cell": {"a": 2.713, "c": 10.212}, "sites": [["Mn", "1a", 0, 0, 0], ["Fe", "1b", 0, 0, 0.5], ["Si", "2h", 0.5, 0.5, 0.1358], ["Si", "2h", 0.5, 0.5, 0.3656]], "relaxed_in": "r²SCAN", "starting_structure": "a calculated one from the Materials Project"}, "values": {"log_moment_slope_with_log_volume": 2.68, "hydrostatic_bulk_modulus_GPa": 188}, "ground_state": {"method": "r²SCAN", "program": "dft", "energy_above_hull_meV_per_atom": 61, "magnetic_order": "ferromagnetic", "kind_of_order_is_decided_in_this_method": false}, "notes_on_the_results": {"notes": ["With 2% less and more volume (steps of 0.02 in ln V), and the shape and atoms relaxed, in the same magnetic order, the pressure changes by +3.92 and −3.60 GPa, which is a bulk modulus of 188 GPa. Each 1% of volume changes a by 0.39% and c by 0.23%.", "The integral of the spin density's size, which is 0.20 μB per atom, changes by −6.13% when squeezed and by +4.60% when stretched, so d ln m/d ln V is 2.68. The net moment changes by −0.040 and +0.029 μB per formula unit.", "The remaining notes are on the crystal's structure and ground state.", "The magnetic order is undecided, since the lowest states are too close to rank with confidence."]}, "run_times": {"this_property": ["r²SCAN relaxation in a fixed cell, 5 runs (6 atoms, 1,176 k-points, spin-polarised): from 10 s (1 step) to 17 s (4 steps) on 16 vCPUs (AMD EPYC), summing to 62 s."]}}